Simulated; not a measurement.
{"formula": "V2CrNi", "space_group": "P4/mmm", "property": "electric field gradients and quadrupole couplings", "method": {"name": "r²SCAN", "program": "our DFT code", "known_error": "In our tests on 74 crystals, none a known magnet or with a U, 83 quadrupole couplings lay typically 10% from the measured ones, but small ones can be far off, and in four salts with nearly degenerate d orbitals Fe's Mössbauer splittings were mostly 1.6 to 3 times too large."}, "notes": ["The gradients are for atoms at rest. Vzz is the tensor's principal value of largest size. A coupling is the size of eQVzz/h, for the isotope's tabulated quadrupole moment Q (Stone, IAEA, INDC(NDS)-0833, 2021).", "The gradient at Ni is less sure than the known error says. In our repeats of gradients over 0.3 × 10²¹ V/m² that passed our other checks, our DFT code's and VASP's sizes differed by over a quarter at 17 of 48 sites of Ni and 12 of 44 of Ir, against 4% of all others.", "The gradients are those of the magnetic state, whose order, uneven filling of the orbitals or slight distortion can give a site a gradient or an asymmetry that the structure's symmetry forbids. Where it makes a site's atoms differ, the largest is given. An NQR line leaves out the hyperfine field of that order, which would split it.", "The remaining notes are on the crystal's structure and ground state.", "r²SCAN puts the magnetic metals Cr, Fe and Co too low in energy beside many of their compounds, so one that has been made can seem unstable, most of all where that element is among its competing phases.", "r²SCAN can give a metal moments that are too large, or that the real one lacks, and can choose the wrong order."], "caution": "Some of these results are doubtful; see the notes after them.", "values": {"sites": {"V": {"Vzz_1e21_V_per_m2": 1.09, "asymmetry": 0.0, "Vzz_axis": "along c (towards a neighbouring V)", "isotope": "51V", "quadrupole_coupling_size_MHz": 1.36, "highest_NQR_line_MHz": 0.292}, "Cr": {"Vzz_1e21_V_per_m2": 1.47, "asymmetry": 0.0, "isotope": "53Cr", "quadrupole_coupling_size_MHz": 5.34, "highest_NQR_line_MHz": 2.67}, "Ni": {"Vzz_1e21_V_per_m2": -1.3, "asymmetry": 0.0, "isotope": "61Ni", "quadrupole_coupling_size_MHz": 5.09, "highest_NQR_line_MHz": 2.55}}}, "structure": {"cell": {"a": 2.95, "c": 5.684}, "sites": [["V", "2g", 0, 0, 0.2464], ["Cr", "1c", 0.5, 0.5, 0], ["Ni", "1d", 0.5, 0.5, 0.5]], "relaxed_in": "r²SCAN", "starting_structure": "a calculated one from the Alexandria database"}, "ground_state": {"method": "r²SCAN", "program": "our DFT code", "energy_above_hull_meV_per_atom": 81, "magnetic_order": "ferrimagnetic"}, "notes_on_the_results": {"notes": ["By Löwdin's projections, V's d orbitals hold 3.94 electrons, and dxy + dx²−y² − (dxz + dyz)/2 − dz² is +0.02, with z along the axis of Vzz. These counts move charge from anions to cations, so they compare only between sites with like neighbours, and to about 0.03 electron. A positive imbalance makes Vzz more positive, but uneven p orbitals, which aren't counted, often outweigh it.", "At Cr and Ni, a coarser mesh of k-points may change the gradient by up to a quarter, or by 0.04 × 10²¹ V/m² where it is small."]}, "run_times": {"this_property": ["Our DFT code, r²SCAN single point with electric field gradients, 2 runs (4 atoms, spin-polarised): 35 s (7,938 k-points) and 1.9 min (20,384 k-points) on 16 vCPUs (AMD EPYC).", "Our DFT code, r²SCAN single point (4 atoms, 4,096 k-points, spin-polarised): 2.1 min on 4 vCPUs (Intel Xeon).", "Together these used 48 vCPU-minutes."]}}